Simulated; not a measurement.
{"formula": "SnRuTe", "space_group": "P2_1/c", "property": "Bader charges", "method": {"name": "r²SCAN, with Bader's analysis of the density", "program": "our DFT code", "known_error": "In our tests on over 100 crystals, our DFT code's and VASP's mean charges of an element differed by 0.01 e in the median, and by about 0.3 e at most, in perchlorates, where our DFT code's match a calculation with all the electrons."}, "notes": ["A Bader charge is not an oxidation state: in a salt it's usually smaller, and in an alloy it also counts how the atoms share the space.", "Our own script averages the atoms' charges, and gives any maximum of the density on a bond between two like atoms of a non-metal or metalloid to those atoms.", "The values leave out spin–orbit coupling."], "caution": "The crystal's structure or ground state is in some doubt; see the notes after the results.", "values": {"mean_charges_e": {"Sn": 0.54, "Ru": -0.35, "Te": -0.19}, "mean_basin_volumes_Å3": {"Sn": 20.9, "Ru": 18.6, "Te": 26.1}}, "structure": {"cell": {"a": 6.459, "b": 6.762, "c": 6.815, "beta": 118.01}, "sites": [["Sn", "4e", 0.1508, 0.162, 0.2991], ["Ru", "4e", 0.262, 0.5064, 0.5023], ["Te", "4e", 0.3403, 0.6281, 0.1752]], "relaxed_in": "r²SCAN", "starting_structure": "a calculated one from the Alexandria database"}, "ground_state": {"method": "r²SCAN", "program": "our DFT code", "energy_above_hull_meV_per_atom": 21, "magnetic_order": "none"}, "notes_on_the_results": {"notes": ["The remaining notes are on the crystal's structure and ground state.", "In r²SCAN, a gap as narrow as this crystal's is often half the real one, or less."]}, "run_times": {"this_property": ["Our DFT code, r²SCAN single point with Bader charges (12 atoms, 144 k-points): 47 s on 4 vCPUs (AMD EPYC)."]}}